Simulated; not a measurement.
{"material": "amorphous SiO₂/largely crystalline HfO₂ with an oxide layer of Ac", "family": "dipole layers between amorphous silica and largely crystalline hafnia", "design": {"dopant": "Ac", "codopant": null, "share": 50}, "added_cations_1e14_per_cm2": {"Ac": 7.26}, "method": "Learned potentials made this structure. NEP89 quenched the two films, and PET-MAD relaxed them, and then, with every mass set to 25 u, melted the middle of the stack at 5000 K, held it at 3200 K for 4.5 ps, cooled it to 1400 K in 9 ps and then to 100 K, and relaxed it. r²SCAN at 500 eV (PAW, Γ point, dipole correction) then relaxed it for up to 12 steps, towards 0.12 eV/Å. Atoms tagged 0 stayed where the potentials put them, and those tagged 2 moved as one body. The undoped stacks' and crystalline oxides' values were calculated beforehand in the DFT code, with the same PAW files. A threshold shift is the vacuum step of a blank, which is the same stack with a layer of HfO₂, less this stack's.", "check_against_measurements": "This method missed its check: for six elements, differences between mean shifts were 0.32 V off, where 0.25 was allowed and predicting no change gives 0.44. That supports a large change's direction, and not its size. The other quantities are unchecked. No measured shift was compared for Ac.", "limits": "There is no silicon channel, gate metal or fixed charge, and the layer was put at the interface by hand. The potentials have no explicit long-range electrostatics. PET-MAD's energies favour large dipoles more than r²SCAN's do, so it probably exaggerates differences between layers. The slab's free faces can set its gap. The melt's height is fixed by an assumed volume for each oxide, which the added thickness mostly repeats.", "note": "This is one small glass. Its step scatters from glass to glass by 0.6 to 1.2 V, depending on the layer, so only the mean of many is a prediction. A state's shares are as the DFT code divides it among the atoms, and another division would give other shares.", "zero_of_the_shifts": "The blank only adds HfO₂ to HfO₂, which should shift nothing, yet its vacuum step lies 0.26 ± 0.05 V from that of the stack with no layer, for an unknown cause. So the zero of these shifts is unsure by about that much, and those from the blank were mostly more negative than the measured ones.", "threshold_shift_of_all_cells_V": {"mean": -0.705, "standard_error": 0.076, "cells": 128, "mean_from_the_stack_with_no_layer": -0.44}, "r2SCAN": {"vacuum_step_hafnia_less_silica_eV": -0.295, "slab_gap_eV": 3.564, "highest_filled_state_shares": {"O": 0.94, "Si": 0.0, "Hf": 0.04, "Ac": 0.02}, "lowest_empty_state_shares": {"O": 0.65, "Si": 0.25, "Hf": 0.01, "Ac": 0.09}, "threshold_shift_V": -1.224, "largest_force_left_eV_per_angstrom": 0.07, "dopants": {"Ac": {"effective_coordination_number": 5.72, "oxygen_bond_angstrom": 2.54, "share_of_its_oxygens_on_Si": 0.48, "share_of_its_oxygens_on_Hf": 0.61}}, "Si_O_Si_bridges": 40, "oxygens_on_one_Si": 16, "O_O_bonds": 0}, "structure_from_the_learned_potentials": {"cell_angstrom": [10.5, 10.5, 30.0], "elements": "O Si O Si O O O Si O O Si Si O O Si Si O Si O Si O O O O O O Si O O Si Si O Si O O O O O O O O O Si O Si Si Si Si O O O O O O O O Si Si O O O O Si Si O O Si O O O O Si O O Hf O Hf O O O O O O O Hf Hf O Hf O O O O O O O O O O O Hf O Hf O O O Hf Hf O Hf O Hf O O O O Hf O O O O O Hf Hf Hf O Hf O Hf O O O O O Hf Hf O Hf Hf Hf O Hf O Hf O O O O Ac Ac O Ac Ac Ac Ac O O O O Ac Ac O O O O", "tags": "10011010111001110001011000111001110010000001100101111000100010110011111012112111111111122212211122222221211122212221212122211111222121122221112211111111111111111111", "positions_angstrom": [[1.755, 4.032, 14.66], [8.084, 5.656, 6.644], [2.458, 1.23, 7.841], [2.941, 8.536, 13.819], [4.01, 6.407, 10.064], [4.621, 7.228, 5.549], [2.465, 3.362, 9.821], [8.967, 0.831, 7.229], [3.429, 7.47, 12.626], [6.205, 7.926, 10.482], [2.324, 3.556, 11.417], [7.81, 8.662, 6.846], [7.625, 8.585, 8.479], [8.496, 6.369, 10.738], [3.033, 6.547, 11.363], [6.647, 9.213, 9.599], [8.011, 5.58, 8.273], [2.859, 3.557, 5.811], [8.404, 7.239, 6.317], [8.258, 4.186, 15.668], [5.014, 1.647, 7.287], [7.43, 7.559, 12.721], [8.94, 1.82, 11.292], [6.356, 9.006, 6.214], [0.539, 3.223, 8.009], [4.599, 8.04, 8.013], [0.625, 5.04, 15.194], [9.543, 4.014, 9.997], [6.182, 5.416, 11.593], [5.016, 5.669, 5.963], [3.93, 6.607, 8.439], [5.154, 2.024, 14.033], [1.224, 7.383, 9.237], [0.754, 3.271, 11.825], [9.648, 1.973, 6.28], [4.716, 5.544, 7.541], [0.758, 1.386, 10.188], [10.43, 6.488, 8.997], [6.643, 5.344, 5.879], [5.637, 10.237, 8.802], [2.336, 6.854, 8.197], [2.965, 3.714, 7.423], [6.07, 1.26, 8.434], [7.377, 10.226, 10.696], [6.992, 6.774, 11.385], [10.417, 3.417, 6.49], [4.815, 8.59, 6.483], [8.686, 0.201, 11.526], [9.85, 0.458, 8.523], [9.952, 9.811, 10.939], [7.306, 3.417, 14.55], [3.362, 2.558, 12.11], [1.621, 7.174, 10.813], [3.967, 4.629, 5.216], [7.546, 1.38, 7.787], [0.984, 8.976, 9.088], [6.242, 2.295, 15.215], [3.644, 0.997, 6.698], [3.87, 9.921, 6.268], [9.304, 4.615, 6.26], [2.766, 5.041, 11.869], [1.226, 3.705, 5.508], [9.14, 5.562, 9.468], [10.22, 2.669, 10.706], [8.76, 9.914, 6.441], [3.258, 1.998, 5.452], [0.284, 10.357, 9.634], [6.962, 0.897, 15.588], [5.957, 2.198, 9.74], [8.441, 3.215, 16.951], [3.99, 9.799, 13.724], [2.073, 2.758, 8.375], [10.252, 10.009, 19.905], [3.436, 8.966, 22.962], [6.762, 3.981, 18.15], [3.998, 8.502, 19.267], [1.684, 7.852, 23.247], [8.562, 8.186, 15.243], [1.767, 8.316, 21.149], [3.706, 6.585, 17.618], [5.226, 10.377, 20.654], [0.343, 7.007, 18.98], [5.727, 7.914, 15.64], [6.06, 9.179, 17.696], [3.494, 3.49, 20.331], [3.31, 9.688, 20.778], [8.488, 7.592, 21.043], [10.435, 10.439, 24.35], [8.683, 4.036, 24.776], [5.182, 4.036, 24.784], [2.584, 2.948, 18.597], [8.686, 1.23, 24.725], [1.687, 9.29, 24.774], [5.396, 7.653, 21.118], [0.046, 2.023, 18.749], [1.471, 9.208, 13.575], [10.434, 8.966, 22.961], [8.683, 9.288, 24.776], [5.184, 6.479, 24.726], [3.436, 5.186, 24.352], [10.431, 1.189, 22.765], [3.436, 10.435, 24.353], [1.681, 6.48, 24.719], [8.757, 2.138, 21.066], [1.68, 1.232, 24.722], [0.125, 1.325, 20.618], [10.353, 8.164, 20.447], [2.662, 9.692, 17.318], [6.935, 10.437, 24.352], [3.437, 3.716, 22.961], [8.683, 2.601, 23.25], [1.606, 2.773, 21.099], [6.93, 3.717, 22.963], [3.436, 1.189, 22.77], [5.185, 9.287, 24.779], [4.218, 6.384, 19.636], [6.929, 6.44, 22.77], [5.101, 2.485, 21.111], [6.932, 8.968, 22.96], [2.593, 5.295, 20.054], [10.434, 6.438, 22.766], [8.683, 7.852, 23.25], [6.933, 5.185, 24.354], [7.392, 7.547, 16.776], [5.236, 5.105, 20.9], [4.167, 8.396, 17.009], [3.015, 7.919, 15.307], [1.8, 0.993, 17.79], [1.687, 4.038, 24.776], [3.436, 6.44, 22.769], [5.188, 1.23, 24.728], [2.726, 1.815, 16.224], [8.686, 6.477, 24.72], [6.99, 5.999, 20.77], [6.266, 8.899, 19.674], [10.435, 3.714, 22.961], [5.184, 7.849, 23.251], [1.686, 2.6, 23.249], [10.435, 5.186, 24.349], [7.65, 10.29, 19.839], [6.791, 1.382, 20.681], [6.831, 2.172, 18.847], [5.183, 2.599, 23.253], [6.933, 1.191, 22.768], [8.594, 10.284, 13.046], [9.591, 4.545, 14.868], [5.644, 3.143, 16.462], [3.384, 4.213, 16.633], [0.278, 4.558, 19.142], [6.39, 6.84, 18.934], [2.584, 1.282, 14.021], [8.515, 0.592, 17.596], [5.798, 3.151, 11.799], [0.549, 8.159, 16.78], [0.598, 6.575, 14.639], [4.833, 4.43, 18.642], [0.838, 5.152, 16.838], [0.254, 0.121, 16.806], [9.865, 7.923, 13.108], [6.437, 9.462, 13.996], [2.201, 0.483, 19.863], [7.52, 5.455, 16.474], [8.043, 4.741, 19.596], [8.762, 8.464, 17.857]]}, "structure_after_r2SCAN": {"cell_angstrom": [10.5, 10.5, 30.0], "elements": "O Si O Si O O O Si O O Si Si O O Si Si O Si O Si O O O O O O Si O O Si Si O Si O O O O O O O O O Si O Si Si Si Si O O O O O O O O Si Si O O O O Si Si O O Si O O O O Si O O Hf O Hf O O O O O O O Hf Hf O Hf O O O O O O O O O O O Hf O Hf O O O Hf Hf O Hf O Hf O O O O Hf O O O O O Hf Hf Hf O Hf O Hf O O O O O Hf Hf O Hf Hf Hf O Hf O Hf O O O O Ac Ac O Ac Ac Ac Ac O O O O Ac Ac O O O O", "tags": "10011010111001110001011000111001110010000001100101111000100010110011111012112111111111122212211122222221211122212221212122211111222121122221112211111111111111111111", "positions_angstrom": [[2.094, 3.754, 14.549], [8.084, 5.656, 6.644], [2.458, 1.23, 7.841], [3.057, 8.333, 13.891], [4.034, 6.387, 10.041], [4.621, 7.228, 5.549], [2.464, 3.338, 9.814], [8.967, 0.831, 7.229], [3.525, 7.361, 12.615], [6.225, 7.93, 10.485], [2.379, 3.476, 11.431], [7.81, 8.662, 6.846], [7.625, 8.585, 8.479], [8.513, 6.362, 10.717], [3.077, 6.479, 11.356], [6.66, 9.222, 9.613], [8.011, 5.58, 8.273], [2.859, 3.557, 5.811], [8.404, 7.239, 6.317], [8.596, 3.828, 15.572], [5.014, 1.647, 7.287], [7.49, 7.495, 12.708], [8.977, 1.789, 11.311], [6.356, 9.006, 6.214], [0.539, 3.223, 8.009], [4.599, 8.04, 8.013], [0.922, 4.72, 15.091], [9.574, 4.009, 10.005], [6.193, 5.404, 11.558], [5.016, 5.669, 5.963], [3.93, 6.607, 8.439], [5.387, 1.785, 13.987], [1.229, 7.378, 9.253], [0.795, 3.233, 11.828], [9.648, 1.973, 6.28], [4.716, 5.544, 7.541], [0.778, 1.381, 10.156], [10.43, 6.488, 8.997], [6.643, 5.344, 5.879], [5.637, 10.237, 8.802], [2.336, 6.854, 8.197], [2.965, 3.714, 7.423], [6.07, 1.26, 8.434], [7.415, 10.24, 10.672], [7.011, 6.751, 11.376], [10.417, 3.417, 6.49], [4.815, 8.59, 6.483], [8.717, 0.162, 11.552], [9.85, 0.458, 8.523], [9.985, 9.802, 10.937], [7.586, 3.129, 14.454], [3.424, 2.457, 12.069], [1.659, 7.131, 10.812], [3.967, 4.629, 5.216], [7.546, 1.38, 7.787], [0.984, 8.976, 9.088], [6.504, 2.038, 15.142], [3.644, 0.997, 6.698], [3.87, 9.921, 6.268], [9.304, 4.615, 6.26], [2.811, 4.972, 11.841], [1.226, 3.705, 5.508], [9.152, 5.55, 9.471], [10.244, 2.651, 10.725], [8.76, 9.914, 6.441], [3.258, 1.998, 5.452], [0.287, 10.356, 9.633], [7.197, 0.652, 15.583], [5.968, 2.204, 9.715], [8.763, 2.85, 16.856], [4.072, 9.609, 13.822], [2.073, 2.758, 8.375], [10.68, 9.581, 19.899], [3.922, 8.478, 22.938], [7.144, 3.605, 18.1], [4.435, 8.11, 19.277], [2.169, 7.363, 23.224], [8.732, 8.02, 15.191], [2.251, 7.883, 21.141], [4.02, 6.201, 17.638], [5.674, 9.976, 20.634], [0.753, 6.631, 18.955], [5.951, 7.51, 15.618], [6.389, 8.828, 17.624], [3.937, 3.075, 20.299], [3.759, 9.303, 20.784], [8.986, 7.13, 21.052], [10.92, 9.95, 24.327], [9.169, 3.548, 24.753], [5.668, 3.547, 24.76], [3.007, 2.521, 18.598], [9.171, 0.742, 24.702], [2.172, 8.802, 24.751], [5.9, 7.24, 21.088], [0.444, 1.622, 18.743], [1.566, 8.976, 13.705], [10.919, 8.478, 22.938], [9.168, 8.8, 24.753], [5.669, 5.991, 24.703], [3.921, 4.698, 24.329], [10.917, 0.701, 22.742], [3.922, 9.947, 24.33], [2.167, 5.992, 24.696], [9.21, 1.715, 21.074], [2.166, 0.743, 24.699], [0.582, 0.898, 20.587], [10.831, 7.755, 20.446], [3.038, 9.336, 17.353], [7.42, 9.948, 24.329], [3.922, 3.228, 22.938], [9.168, 2.112, 23.227], [2.086, 2.305, 21.104], [7.416, 3.229, 22.939], [3.921, 0.701, 22.747], [5.67, 8.799, 24.756], [4.624, 5.972, 19.633], [7.414, 5.952, 22.747], [5.561, 2.066, 21.099], [7.417, 8.48, 22.937], [3.016, 4.864, 20.071], [10.919, 5.95, 22.743], [9.168, 7.363, 23.227], [7.418, 4.697, 24.331], [7.686, 7.204, 16.699], [5.708, 4.707, 20.865], [4.475, 8.002, 17.006], [3.206, 7.593, 15.323], [2.171, 0.612, 17.763], [2.172, 3.55, 24.753], [3.921, 5.951, 22.745], [5.673, 0.742, 24.705], [2.99, 1.497, 16.191], [9.171, 5.989, 24.697], [7.443, 5.63, 20.707], [6.664, 8.519, 19.583], [10.921, 3.226, 22.938], [5.67, 7.361, 23.228], [2.171, 2.112, 23.225], [10.921, 4.698, 24.326], [8.06, 9.902, 19.743], [7.25, 0.978, 20.64], [7.253, 1.818, 18.826], [5.669, 2.111, 23.23], [7.418, 0.703, 22.745], [8.64, 10.216, 13.056], [9.948, 4.066, 14.759], [5.977, 2.905, 16.408], [3.701, 3.865, 16.622], [0.656, 4.168, 19.07], [6.788, 6.452, 18.865], [2.602, 1.11, 13.991], [8.875, 0.219, 17.486], [5.891, 3.097, 11.844], [0.886, 7.784, 16.716], [0.752, 6.247, 14.542], [5.214, 4.05, 18.627], [1.145, 4.824, 16.734], [0.635, -0.219, 16.735], [9.949, 7.763, 13.12], [6.522, 9.291, 14.073], [2.609, 0.048, 19.871], [7.933, 5.137, 16.356], [8.467, 4.373, 19.504], [9.062, 8.066, 17.805]]}, "run_times": ["melt and quench of 2 cells with the learned potential PET-MAD, 64 runs (164 atoms): 2,915 to 5,634 s each on 4 vCPUs (AMD EPYC, Intel Xeon).", "r²SCAN relaxation, 128 runs (164 atoms): 361 to 2,056 s each on 16 vCPUs (AMD EPYC, Intel Xeon).", "HSE06 single point, 4 runs (164 atoms): 862 to 1,192 s each on 16 vCPUs (AMD EPYC)."]}